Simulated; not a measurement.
{"formula": "Bi2CuScSe5", "space_group": "Cmc2_1", "property": "Bader charges", "method": {"name": "r²SCAN+rVV10, with Bader's analysis of the density", "program": "our DFT code", "known_error": "In our tests on over 100 crystals, our DFT code's and VASP's mean charges of an element differed by 0.01 e in the median, and by about 0.3 e at most, in perchlorates, where our DFT code's match a calculation with all the electrons."}, "notes": ["Sites are numbered by element in the order of the structure's list, and are given only where an element's atoms differ by 0.05 e or more.", "A Bader charge is not an oxidation state: in a salt it's usually smaller, and in an alloy it also counts how the atoms share the space.", "Our own script averages the atoms' charges, and gives any maximum of the density on a bond between two like atoms of a non-metal or metalloid to those atoms.", "The values leave out spin–orbit coupling.", "The remaining notes are on the crystal's structure and ground state.", "The ground state's band edges weren't searched for again with spin–orbit coupling, so its gap with that may be too wide. The ground state's two gaps alone don't show whether spin–orbit coupling has inverted the bands.", "r²SCAN+rVV10 puts Cu's and Ag's filled d levels too high, so such a compound's gap is typically 0.6 to 1.1 eV too narrow, and can close.", "With spin–orbit coupling a gap in r²SCAN+rVV10 is usually too narrow, unless the bands are inverted, so it needn't be nearer the real one than the gap without."], "values": {"mean_charges_e": {"Bi": 1.11, "Cu": 0.35, "Sc": 1.77, "Se": -0.87}, "charges_of_unlike_sites_e": {"Bi1": 1.07, "Bi2": 1.15, "Se1": -0.79, "Se2": -0.97, "Se3": -1.03, "Se4": -0.84, "Se5": -0.71}, "mean_basin_volumes_Å3": {"Bi": 25.3, "Cu": 14.1, "Sc": 10.8, "Se": 29.9}}, "structure": {"cell": {"a": 3.994, "b": 18.183, "c": 12.387}, "sites": [["Bi", "4a", 0, 0.0962, 0], ["Bi", "4a", 0, 0.1402, 0.4013], ["Cu", "4a", 0, 0.4231, 0.1891], ["Sc", "4a", 0, 0.1968, 0.7358], ["Se", "4a", 0, 0.0503, 0.7875], ["Se", "4a", 0, 0.2909, 0.3893], ["Se", "4a", 0, 0.3062, 0.0926], ["Se", "4a", 0, 0.3501, 0.7444], ["Se", "4a", 0, 0.4922, 0.0246]], "relaxed_in": "r²SCAN+rVV10", "starting_structure": "a calculated one from the Alexandria database"}, "ground_state": {"method": "r²SCAN+rVV10", "program": "our DFT code", "energy_above_hull_meV_per_atom": 28, "magnetic_order": "none"}, "run_times": {"this_property": ["Our DFT code, r²SCAN+rVV10 single point with Bader charges (18 atoms, 80 k-points): 31 s on 16 vCPUs (AMD EPYC)."]}}